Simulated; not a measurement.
{"formula": "SrCa3Au4", "space_group": "P4/mmm", "property": "Bader charges", "method": {"name": "r²SCAN, with Bader's analysis of the density", "program": "our DFT code", "known_error": "In our tests on over 100 crystals, our DFT code's and VASP's mean charges of an element differed by 0.01 e in the median, and by about 0.3 e at most, in perchlorates, where our DFT code's match a calculation with all the electrons."}, "notes": ["A Bader charge is not an oxidation state: in a salt it's usually smaller, and in an alloy it also counts how the atoms share the space.", "Our own script averages the atoms' charges, and gives any maximum of the density on a bond between two like atoms of a non-metal or metalloid to those atoms.", "Electrons between the atoms, as in an electride, count as an atom's unless the density has a maximum there.", "The values leave out spin–orbit coupling."], "structure": {"cell": {"a": 5.186, "c": 7.293}, "sites": [["Sr", "1a", 0, 0, 0], ["Ca", "1b", 0, 0, 0.5], ["Ca", "1c", 0.5, 0.5, 0], ["Ca", "1d", 0.5, 0.5, 0.5], ["Au", "4i", 0, 0.5, 0.2643]], "relaxed_in": "r²SCAN", "starting_structure": "a calculated one from the Alexandria database"}, "values": {"mean_charges_e": {"Sr": 1.34, "Ca": 1.39, "Au": -1.38}, "mean_basin_volumes_Å3": {"Sr": 18.6, "Ca": 14.0, "Au": 33.9}}, "ground_state": {"method": "r²SCAN", "program": "our DFT code", "energy_above_hull_meV_per_atom": 54, "magnetic_order": "none"}, "run_times": {"this_property": ["Our DFT code, r²SCAN single point with Bader charges (8 atoms, 490 k-points): 15 s on 4 vCPUs (AMD EPYC)."]}}